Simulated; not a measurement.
{"formula": "Cs3GaTe4", "space_group": "Imm2", "property": "electric field gradients and quadrupole couplings", "method": {"name": "r²SCAN+rVV10", "program": "dft", "known_error": "In our tests on 74 crystals, 83 quadrupole couplings of various elements lay typically 10% from the measured ones, and within 25% four times in five, though small ones can be far off."}, "notes": ["The gradients are for atoms at rest. Vzz is the tensor's principal value of largest size. A coupling is the size of eQVzz/h, for the isotope's tabulated quadrupole moment Q (Stone, IAEA, INDC(NDS)-0833, 2021). A site's number counts its element's sites in the structure's order.", "Spin–orbit coupling is left out, which can move the gradients at and beside Te. In our tests it moved some heavy elements' by next to nothing, and Bi's in Bi₂Se₃ by over half."], "caution": "Some of these results are doubtful; see the notes after them.", "values": {"sites": {"Cs1": {"Vzz_1e21_V_per_m2": -6.84, "asymmetry": 0.13, "isotope": "133Cs", "quadrupole_coupling_size_MHz": 0.568, "highest_NQR_line_MHz": 0.121}, "Cs2": {"Vzz_1e21_V_per_m2": 2.76, "asymmetry": 0.99, "isotope": "133Cs", "quadrupole_coupling_size_MHz": 0.229, "highest_NQR_line_MHz": 0.044}, "Ga": {"Vzz_1e21_V_per_m2": 7.36, "asymmetry": 0.88, "Vzz_axis": "along a", "isotope": "69Ga", "quadrupole_coupling_size_MHz": 30.4, "highest_NQR_line_MHz": 17.1}, "Te1": {"Vzz_1e21_V_per_m2": 75.4, "asymmetry": 0.56}, "Te2": {"Vzz_1e21_V_per_m2": 45.7, "asymmetry": 0.09}}}, "structure": {"cell": {"a": 6.172, "b": 15.965, "c": 7.682}, "sites": [["Cs", "2a", 0, 0, 0], ["Cs", "4d", 0, 0.2845, 0.1138], ["Ga", "2b", 0, 0.5, 0.7616], ["Te", "4c", 0.2359, 0, 0.5423], ["Te", "4d", 0, 0.3587, 0.603]], "relaxed_in": "r²SCAN+rVV10", "starting_structure": "a calculated one from the Alexandria database"}, "ground_state": {"method": "r²SCAN+rVV10", "program": "dft", "energy_above_hull_meV_per_atom": 97, "magnetic_order": "none"}, "notes_on_the_results": {"notes": ["By Löwdin's projections, Ga's p orbital along the axis of Vzz holds 0.61 electrons, and the two across it 0.67 each on average. These counts move charge from anions to cations, so they compare only between sites with like neighbours, and to about 0.03 electron. In our tests an imbalance of under 0.2 electron followed the gradient poorly.", "At Cs1, Cs2, Te1 and Te2, a coarser mesh of k-points may change the gradient by up to a quarter, or by 0.04 × 10²¹ V/m² where it is small.", "Where the asymmetry is near 1, Vzz's sign and axis say little."]}, "run_times": {"this_property": ["r²SCAN+rVV10 single point with electric field gradients, 2 runs (8 atoms): 36 s (480 k-points) and 86 s (1,176 k-points) on 16 vCPUs (Intel Xeon).", "r²SCAN+rVV10 single point (8 atoms, 240 k-points): 41 s on 16 vCPUs (Intel Xeon).", "Together these used 43 vCPU-minutes."]}}